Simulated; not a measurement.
{"material": "amorphous Ta₀.₈Hf₀.₂O₂.₄ on Si", "family": "amorphous insulators on silicon, germanium and other cubic channels", "design": {"channel": "Si", "host": "Ta", "guest": "Hf", "share": 0.2, "nitrogen": 0}, "what": "one periodic stack of amorphous Ta₀.₈Hf₀.₂O₂.₄ and Si(001), with two interfaces", "formula": "Hf6Ta24O88Si88", "method": "A stack is periodic, with two abrupt interfaces on Si(001), and has no native oxide, interlayer, hydrogen or fixed charge. The insulator has just enough extra anions to take the electrons of the faces' cut bonds. The insulator was melted and quenched between the faces by the learned potential PET-MAD, with every mass set to 25 u, under restraints that keep the channel whole, its back bonds free of anions, the anions apart and the film unpolarised. Then r²SCAN relaxed it for up to about eight steps at one k-point, with the channel's inner planes held, and lined up the two sides by the potentials at their atoms. The insulator's edges are medians over 6 cells of the glass alone, which PET-MAD quenched and r²SCAN relaxed. They are from PBE0 with 1/ε∞ of exact exchange, in one snapshot of PET-MAD's zero-point and 300 K vibrations. The channel's edges are HSE06's at r²SCAN's lattice, with the valence edge raised as spin–orbit coupling raises r²SCAN's. The code is our DFT code, but for the channel's lattice and spin–orbit shift and the glass's ε∞, which are VASP's.", "check_against_measurements": {"summary": "This method failed its check, against internal photoemission from one group on 12 channels and photoemission from seven groups on silicon. Between channels, a change in the insulator's conduction edge over the channel's valence edge was 0.68 eV off (root mean square), where 0.5 was allowed and predicting no change gives 0.70. A change of insulator was 0.69 eV off for electrons, against 0.64, and 0.87 for holes, against 0.92. Without silica, both were about twice as far off as predicting no change. Against internal photoemission, the conduction edges of insulators other than silica lay 0.5 eV too low on silicon, on average, and 0.5 eV too high on germanium. Barriers for holes were 0.7 eV too high on average, and Al₂O₃'s and HfO₂'s on silicon 0.9 to 2.3 eV too high. Nine of the alloy channels weren't compared, SiGe among them. The channel's gap, which the barrier for electrons subtracts, is unchecked, as are the density, the permittivity and the bonds.", "properties": {}}, "caveats": ["The potential feels no long-range field, and it sets where the ions near the interface end up, and so the interface's dipole. Melting eight pairs again in r²SCAN moved their mean barriers by up to 0.7 eV, and the standard errors leave that out.", "A stack has a gap if r²SCAN gives it over 0.3 eV at its one k-point. The others are averaged in, and the mean is unsound if they are the majority.", "By our own rule, a cell is partly crystallised if its cations' strongest Bragg peak is over half a perfect crystal's. Glassy ones have 0.15 to 0.4 of it, and some lie between.", "The hybrid's gaps of these glasses can miss those of real films by about 2 eV either way. Silica's is 9.9 eV against a measured 8.9 (Afanas'ev and Stesmans, 2000)."], "against_photoemission": "This very pair wasn't compared. In the check's Ta₂O₅ on Si, the barrier for holes is 0.53 eV above one group's measured value. This design may miss by another amount.", "this_stack": {"electron_barrier_ev": 0.469, "hole_barrier_ev": 4.172, "r2scan_gap_at_one_k_point_ev": 0.72}, "mean_of_all_stacks": {"electron_barrier_ev": 0.669, "hole_barrier_ev": 3.971, "percent_with_a_gap": 100.0}, "partly_crystallised": false, "strongest_bragg_peak_of_the_cations": 0.306, "mean_atom_of_the_channel_faces": {"bonds_to_insulator_anions": 2.0, "bonds_to_insulator_cations": 0.0, "bonds_along_the_face": 0.0, "share_with_under_four_bonds": 0.0}, "largest_force_left_ev_angstrom": 0.106, "quench_ps": 13.8, "structure_from_learned_potential": {"lattice_angstrom": [[10.88, 0.0, 0.0], [0.0, 10.88, 0.0], [0.0, 0.0, 31.981]], "sites_fractional": [["Si", 0.9811, 0.9783, 0.4227], ["Si", 0.2675, 0.2705, 0.4252], ["Si", 0.9896, 0.4795, 0.416], ["Si", 0.2696, 0.7635, 0.4298], ["Si", 0.4697, 0.9773, 0.4271], ["Si", 0.7733, 0.2893, 0.4264], ["Si", 0.4827, 0.4751, 0.4216], ["Si", 0.7723, 0.7688, 0.4269], ["Si", 0.1271, 0.3645, 0.3784], ["Si", 0.3712, 0.1221, 0.3838], ["Si", 0.1276, 0.8687, 0.3842], ["Si", 0.374, 0.6256, 0.3845], ["Si", 0.6279, 0.3751, 0.3798], ["Si", 0.8706, 0.1286, 0.3857], ["Si", 0.6217, 0.8735, 0.3866], ["Si", 0.8726, 0.6271, 0.3814], ["Si", 0.9958, 0.2432, 0.3394], ["Si", 0.2478, 0.9981, 0.3409], ["Si", 0.0016, 0.7496, 0.3401], ["Si", 0.2502, 0.5014, 0.3402], ["Si", 0.4996, 0.2454, 0.3404], ["Si", 0.7458, 0.0011, 0.3426], ["Si", 0.5001, 0.7496, 0.3417], ["Si", 0.7495, 0.5028, 0.3388], ["Si", 0.125, 0.125, 0.2977], ["Si", 0.375, 0.375, 0.2977], ["Si", 0.125, 0.625, 0.2977], ["Si", 0.375, 0.875, 0.2977], ["Si", 0.625, 0.125, 0.2977], ["Si", 0.875, 0.375, 0.2977], ["Si", 0.625, 0.625, 0.2977], ["Si", 0.875, 0.875, 0.2977], ["Si", 0.0, 0.0, 0.2551], ["Si", 0.25, 0.25, 0.2551], ["Si", 0.0, 0.5, 0.2551], ["Si", 0.25, 0.75, 0.2551], ["Si", 0.5, 0.0, 0.2551], ["Si", 0.75, 0.25, 0.2551], ["Si", 0.5, 0.5, 0.2551], ["Si", 0.75, 0.75, 0.2551], ["Si", 0.125, 0.375, 0.2126], ["Si", 0.375, 0.125, 0.2126], ["Si", 0.125, 0.875, 0.2126], ["Si", 0.375, 0.625, 0.2126], ["Si", 0.625, 0.375, 0.2126], ["Si", 0.875, 0.125, 0.2126], ["Si", 0.625, 0.875, 0.2126], ["Si", 0.875, 0.625, 0.2126], ["Si", 0.0, 0.25, 0.1701], ["Si", 0.25, 0.0, 0.1701], ["Si", 0.0, 0.75, 0.1701], ["Si", 0.25, 0.5, 0.1701], ["Si", 0.5, 0.25, 0.1701], ["Si", 0.75, 0.0, 0.1701], ["Si", 0.5, 0.75, 0.1701], ["Si", 0.75, 0.5, 0.1701], ["Si", 0.125, 0.125, 0.1276], ["Si", 0.375, 0.375, 0.1276], ["Si", 0.125, 0.625, 0.1276], ["Si", 0.375, 0.875, 0.1276], ["Si", 0.625, 0.125, 0.1276], ["Si", 0.875, 0.375, 0.1276], ["Si", 0.625, 0.625, 0.1276], ["Si", 0.875, 0.875, 0.1276], ["Si", 0.9946, 0.0033, 0.0834], ["Si", 0.2479, 0.2554, 0.0848], ["Si", 0.9989, 0.4964, 0.0835], ["Si", 0.2539, 0.7495, 0.0864], ["Si", 0.4949, 0.0007, 0.0862], ["Si", 0.7524, 0.2515, 0.0827], ["Si", 0.5007, 0.4976, 0.0832], ["Si", 0.7506, 0.7516, 0.0845], ["Si", 0.1269, 0.3763, 0.0389], ["Si", 0.3718, 0.1269, 0.0441], ["Si", 0.1292, 0.8727, 0.0454], ["Si", 0.3755, 0.6287, 0.0422], ["Si", 0.6274, 0.3759, 0.0383], ["Si", 0.8804, 0.1355, 0.0376], ["Si", 0.6208, 0.8798, 0.0442], ["Si", 0.8744, 0.6239, 0.0414], ["Si", 0.0414, 0.2365, 0.9882], ["Si", 0.2244, 0.0211, 0.0032], ["Si", 0.0284, 0.7286, 0.0038], ["Si", 0.2354, 0.5272, 0.9985], ["Si", 0.5173, 0.2227, 0.0005], ["Si", 0.7243, 0.0208, 0.0014], ["Si", 0.5171, 0.7379, 0.0005], ["Si", 0.7263, 0.532, 0.9959], ["Ta", 0.3198, 0.3286, 0.9211], ["Ta", 0.0057, 0.7942, 0.582], ["O", 0.774, 0.508, 0.9488], ["Ta", 0.1276, 0.5922, 0.5054], ["O", 0.0068, 0.8259, 0.6403], ["O", 0.9727, 0.8053, 0.9651], ["O", 0.5953, 0.7395, 0.7853], ["O", 0.2547, 0.8234, 0.8867], ["O", 0.9114, 0.8357, 0.5284], ["O", 0.1961, 0.3889, 0.8799], ["O", 0.1421, 0.3524, 0.7736], ["O", 0.0811, 0.5401, 0.4502], ["O", 0.8025, 0.0729, 0.5431], ["O", 0.038, 0.1987, 0.5355], ["O", 0.1848, 0.6723, 0.7421], ["O", 0.0249, 0.8826, 0.8891], ["Ta", 0.8778, 0.8722, 0.9215], ["O", 0.4685, 0.2877, 0.5194], ["O", 0.2345, 0.2851, 0.5978], ["O", 0.4666, 0.9811, 0.8821], ["Hf", 0.3392, 0.6866, 0.7757], ["O", 0.0116, 0.8604, 0.7356], ["O", 0.6829, 0.5004, 0.7359], ["O", 0.6208, 0.6013, 0.8851], ["O", 0.6954, 0.5477, 0.5351], ["O", 0.0382, 0.709, 0.8161], ["O", 0.0483, 0.9699, 0.8122], ["O", 0.3877, 0.0746, 0.6624], ["O", 0.8179, 0.1043, 0.8154], ["O", 0.4637, 0.7866, 0.9544], ["Ta", 0.6514, 0.3378, 0.764], ["O", 0.2481, 0.8554, 0.6657], ["Ta", 0.533, 0.1815, 0.6843], ["O", 0.7687, 0.3691, 0.8762], ["O", 0.7418, 0.9468, 0.7585], ["Ta", 0.8154, 0.6678, 0.5271], ["O", 0.8247, 0.3435, 0.7788], ["O", 0.3656, 0.231, 0.8013], ["O", 0.2005, 0.4514, 0.5232], ["O", 0.1633, 0.2759, 0.9466], ["O", 0.6858, 0.3073, 0.564], ["Ta", 0.4621, 0.119, 0.5237], ["O", 0.5954, 0.2326, 0.8038], ["O", 0.2206, 0.0061, 0.7281], ["O", 0.3887, 0.6391, 0.8349], ["O", 0.5056, 0.0407, 0.4729], ["O", 0.1287, 0.6287, 0.9854], ["O", 0.7601, 0.9317, 0.9625], ["Hf", 0.622, 0.397, 0.5096], ["O", 0.1205, 0.6862, 0.5579], ["O", 0.6186, 0.6345, 0.9887], ["O", 0.9724, 0.5097, 0.8958], ["O", 0.2288, 0.7093, 0.4759], ["O", 0.8564, 0.6937, 0.5847], ["O", 0.9472, 0.2914, 0.9524], ["Ta", 0.0418, 0.3529, 0.9032], ["O", 0.7434, 0.7216, 0.4741], ["O", 0.9726, 0.2469, 0.8649], ["Ta", 0.3104, 0.3339, 0.7588], ["O", 0.2279, 0.2339, 0.4717], ["Ta", 0.0195, 0.6908, 0.758], ["O", 0.803, 0.5809, 0.8274], ["O", 0.26, 0.8259, 0.8045], ["O", 0.3753, 0.3737, 0.4294], ["O", 0.6231, 0.1678, 0.8769], ["O", 0.5438, 0.5028, 0.4667], ["O", 0.8861, 0.386, 0.4357], ["O", 0.7029, 0.2287, 0.7137], ["O", 0.8709, 0.1901, 0.6176], ["O", 0.5096, 0.001, 0.8057], ["O", 0.6185, 0.1197, 0.9852], ["O", 0.8155, 0.7332, 0.8985], ["O", 0.9081, 0.0399, 0.6934], ["O", 0.4918, 0.2929, 0.7303], ["Ta", 0.7201, 0.6162, 0.7785], ["O", 0.1019, 0.097, 0.9889], ["Ta", 0.8014, 0.1781, 0.8664], ["O", 0.1386, 0.1003, 0.653], ["O", 0.3005, 0.4776, 0.9561], ["Ta", 0.48, 0.1414, 0.8461], ["Hf", 0.9747, 0.0301, 0.5256], ["O", 0.8425, 0.0446, 0.8984], ["Ta", 0.8401, 0.1837, 0.6748], ["O", 0.0713, 0.9518, 0.5701], ["Hf", 0.9193, 0.0144, 0.7711], ["Ta", 0.2672, 0.2131, 0.6486], ["Ta", 0.7206, 0.1578, 0.5841], ["Ta", 0.9788, 0.3454, 0.7511], ["O", 0.3581, 0.4947, 0.7656], ["O", 0.0322, 0.0229, 0.4674], ["O", 0.5634, 0.0769, 0.5686], ["Ta", 0.1233, 0.8443, 0.8417], ["O", 0.9899, 0.1705, 0.7556], ["O", 0.3555, 0.1882, 0.8835], ["O", 0.3705, 0.8712, 0.4401], ["O", 0.706, 0.2801, 0.4719], ["O", 0.5904, 0.4734, 0.8046], ["O", 0.9489, 0.5739, 0.5127], ["Hf", 0.0782, 0.941, 0.6807], ["Ta", 0.3748, 0.8924, 0.9188], ["O", 0.4293, 0.8121, 0.7367], ["O", 0.4446, 0.4062, 0.8848], ["Ta", 0.5796, 0.9108, 0.7647], ["O", 0.3048, 0.0994, 0.5401], ["O", 0.2567, 0.296, 0.7005], ["Ta", 0.7961, 0.5349, 0.8899], ["O", 0.4386, 0.2668, 0.9603], ["O", 0.8736, 0.8775, 0.4323], ["O", 0.5252, 0.0153, 0.7172], ["O", 0.9366, 0.318, 0.6928], ["O", 0.2934, 0.9862, 0.9584], ["Hf", 0.1992, 0.2635, 0.5337], ["O", 0.837, 0.7096, 0.7516], ["Ta", 0.5054, 0.5287, 0.8526], ["O", 0.4534, 0.2783, 0.6465], ["O", 0.9837, 0.5235, 0.7448], ["O", 0.669, 0.1321, 0.6461], ["Ta", 0.3472, 0.9378, 0.7019]]}, "structure_after_r2scan": {"lattice_angstrom": [[10.88, 0.0, 0.0], [0.0, 10.88, 0.0], [0.0, 0.0, 31.981]], "sites_fractional": [["Si", 0.9845, 0.9829, 0.4225], ["Si", 0.2706, 0.2752, 0.4253], ["Si", 0.9894, 0.4796, 0.4162], ["Si", 0.2724, 0.7696, 0.4283], ["Si", 0.4711, 0.9813, 0.4265], ["Si", 0.773, 0.292, 0.4259], ["Si", 0.484, 0.4796, 0.4209], ["Si", 0.7747, 0.7765, 0.4262], ["Si", 0.1283, 0.3668, 0.3787], ["Si", 0.3719, 0.1257, 0.3841], ["Si", 0.1287, 0.8728, 0.384], ["Si", 0.3751, 0.6291, 0.3842], ["Si", 0.6283, 0.3778, 0.3798], ["Si", 0.8715, 0.131, 0.3861], ["Si", 0.6229, 0.8778, 0.3864], ["Si", 0.8739, 0.6301, 0.3826], ["Si", 0.9971, 0.245, 0.3394], ["Si", 0.2497, 0.0003, 0.3405], ["Si", 0.0027, 0.7508, 0.3402], ["Si", 0.2515, 0.5027, 0.34], ["Si", 0.5008, 0.2471, 0.3402], ["Si", 0.748, 0.0031, 0.3421], ["Si", 0.5017, 0.7518, 0.3413], ["Si", 0.7518, 0.5047, 0.3391], ["Si", 0.125, 0.125, 0.2977], ["Si", 0.375, 0.375, 0.2977], ["Si", 0.125, 0.625, 0.2977], ["Si", 0.375, 0.875, 0.2977], ["Si", 0.625, 0.125, 0.2977], ["Si", 0.875, 0.375, 0.2977], ["Si", 0.625, 0.625, 0.2977], ["Si", 0.875, 0.875, 0.2977], ["Si", 0.0, 0.0, 0.2551], ["Si", 0.25, 0.25, 0.2551], ["Si", 0.0, 0.5, 0.2551], ["Si", 0.25, 0.75, 0.2551], ["Si", 0.5, 0.0, 0.2551], ["Si", 0.75, 0.25, 0.2551], ["Si", 0.5, 0.5, 0.2551], ["Si", 0.75, 0.75, 0.2551], ["Si", 0.125, 0.375, 0.2126], ["Si", 0.375, 0.125, 0.2126], ["Si", 0.125, 0.875, 0.2126], ["Si", 0.375, 0.625, 0.2126], ["Si", 0.625, 0.375, 0.2126], ["Si", 0.875, 0.125, 0.2126], ["Si", 0.625, 0.875, 0.2126], ["Si", 0.875, 0.625, 0.2126], ["Si", 0.0, 0.25, 0.1701], ["Si", 0.25, 0.0, 0.1701], ["Si", 0.0, 0.75, 0.1701], ["Si", 0.25, 0.5, 0.1701], ["Si", 0.5, 0.25, 0.1701], ["Si", 0.75, 0.0, 0.1701], ["Si", 0.5, 0.75, 0.1701], ["Si", 0.75, 0.5, 0.1701], ["Si", 0.125, 0.125, 0.1276], ["Si", 0.375, 0.375, 0.1276], ["Si", 0.125, 0.625, 0.1276], ["Si", 0.375, 0.875, 0.1276], ["Si", 0.625, 0.125, 0.1276], ["Si", 0.875, 0.375, 0.1276], ["Si", 0.625, 0.625, 0.1276], ["Si", 0.875, 0.875, 0.1276], ["Si", 0.9983, 0.999, 0.0844], ["Si", 0.25, 0.2538, 0.0854], ["Si", 0.9979, 0.4989, 0.0841], ["Si", 0.2556, 0.7474, 0.0863], ["Si", 0.4955, 0.0, 0.086], ["Si", 0.7501, 0.2513, 0.0842], ["Si", 0.5011, 0.4963, 0.0838], ["Si", 0.7508, 0.7504, 0.0845], ["Si", 0.1242, 0.3737, 0.0416], ["Si", 0.3758, 0.1292, 0.0436], ["Si", 0.1333, 0.8725, 0.0449], ["Si", 0.3737, 0.6219, 0.042], ["Si", 0.6271, 0.374, 0.0393], ["Si", 0.869, 0.1219, 0.0412], ["Si", 0.6164, 0.8733, 0.0442], ["Si", 0.8751, 0.6258, 0.0403], ["Si", 0.0164, 0.2275, 0.0014], ["Si", 0.2275, 0.0257, 0.0041], ["Si", 0.0336, 0.728, 0.0037], ["Si", 0.2316, 0.5176, 0.9997], ["Si", 0.5223, 0.2225, 0.9996], ["Si", 0.7202, 0.0113, 0.002], ["Si", 0.515, 0.73, 0.0005], ["Si", 0.7252, 0.5272, 0.9979], ["Ta", 0.3279, 0.3225, 0.9187], ["Ta", 0.0098, 0.8001, 0.5807], ["O", 0.7731, 0.4841, 0.9521], ["Ta", 0.1311, 0.5963, 0.5042], ["O", 0.0228, 0.8191, 0.6398], ["O", 0.9899, 0.8098, 0.9634], ["O", 0.6144, 0.7321, 0.7826], ["O", 0.2477, 0.8271, 0.8879], ["O", 0.9153, 0.8483, 0.5279], ["O", 0.2008, 0.3989, 0.881], ["O", 0.1588, 0.341, 0.7758], ["O", 0.0833, 0.5305, 0.4519], ["O", 0.81, 0.0861, 0.5399], ["O", 0.0491, 0.2049, 0.5369], ["O", 0.2154, 0.6644, 0.7394], ["O", 0.004, 0.8395, 0.8801], ["Ta", 0.8766, 0.854, 0.9221], ["O", 0.4729, 0.2979, 0.5203], ["O", 0.2468, 0.2931, 0.5994], ["O", 0.4712, 0.9685, 0.8814], ["Hf", 0.3627, 0.6876, 0.7763], ["O", 0.0353, 0.852, 0.7319], ["O", 0.7154, 0.4933, 0.7374], ["O", 0.6232, 0.5699, 0.8879], ["O", 0.6996, 0.5562, 0.5347], ["O", 0.0659, 0.6886, 0.8113], ["O", 0.0644, 0.9605, 0.8111], ["O", 0.403, 0.0793, 0.6629], ["O", 0.8347, 0.0899, 0.8129], ["O", 0.4587, 0.783, 0.9552], ["Ta", 0.6736, 0.3309, 0.7643], ["O", 0.2678, 0.8569, 0.663], ["Ta", 0.5517, 0.1811, 0.6842], ["O", 0.7782, 0.349, 0.8765], ["O", 0.7629, 0.9357, 0.7542], ["Ta", 0.8149, 0.6801, 0.5258], ["O", 0.8501, 0.3344, 0.7793], ["O", 0.3837, 0.2143, 0.7985], ["O", 0.205, 0.459, 0.5255], ["O", 0.1879, 0.2345, 0.9335], ["O", 0.6956, 0.3182, 0.5637], ["Ta", 0.4686, 0.1281, 0.5225], ["O", 0.6163, 0.2272, 0.8046], ["O", 0.2395, 0.0004, 0.7281], ["O", 0.4132, 0.6476, 0.836], ["O", 0.5094, 0.0476, 0.4719], ["O", 0.1298, 0.6234, 0.9861], ["O", 0.766, 0.9256, 0.9633], ["Hf", 0.6245, 0.406, 0.5087], ["O", 0.1244, 0.6937, 0.557], ["O", 0.6194, 0.6302, 0.9875], ["O", 0.9746, 0.4893, 0.9001], ["O", 0.2284, 0.7129, 0.4741], ["O", 0.855, 0.7098, 0.5841], ["O", 0.9717, 0.2899, 0.9574], ["Ta", 0.0569, 0.3329, 0.9049], ["O", 0.7405, 0.7332, 0.4738], ["O", 0.9844, 0.2284, 0.8664], ["Ta", 0.3276, 0.3286, 0.7605], ["O", 0.2338, 0.2389, 0.4727], ["Ta", 0.0479, 0.6799, 0.7535], ["O", 0.8108, 0.5762, 0.832], ["O", 0.2743, 0.8183, 0.8037], ["O", 0.3763, 0.3802, 0.4314], ["O", 0.6367, 0.1495, 0.8774], ["O", 0.5476, 0.5102, 0.4659], ["O", 0.8859, 0.3878, 0.4367], ["O", 0.7224, 0.2249, 0.713], ["O", 0.8824, 0.1936, 0.6154], ["O", 0.5377, 0.9884, 0.8055], ["O", 0.6212, 0.1154, 0.9853], ["O", 0.8088, 0.7084, 0.9079], ["O", 0.9261, 0.0344, 0.6891], ["O", 0.5133, 0.2928, 0.7309], ["Ta", 0.7427, 0.6101, 0.7804], ["O", 0.1064, 0.1075, 0.9937], ["Ta", 0.8146, 0.1622, 0.8646], ["O", 0.1585, 0.1029, 0.6539], ["O", 0.2929, 0.4593, 0.9578], ["Ta", 0.4956, 0.1287, 0.846], ["Hf", 0.9821, 0.0379, 0.525], ["O", 0.8516, 0.0271, 0.8965], ["Ta", 0.8579, 0.1804, 0.6725], ["O", 0.0723, 0.9608, 0.5721], ["Hf", 0.9381, 0.0032, 0.7689], ["Ta", 0.2838, 0.2199, 0.6492], ["Ta", 0.7291, 0.167, 0.5819], ["Ta", 0.0001, 0.3353, 0.7499], ["O", 0.3761, 0.4867, 0.7731], ["O", 0.0385, 0.0295, 0.4671], ["O", 0.5722, 0.088, 0.5674], ["Ta", 0.131, 0.8305, 0.8404], ["O", 0.0074, 0.1592, 0.753], ["O", 0.371, 0.1766, 0.8812], ["O", 0.3726, 0.8758, 0.4412], ["O", 0.7056, 0.285, 0.4722], ["O", 0.612, 0.466, 0.8029], ["O", 0.9501, 0.5904, 0.5113], ["Hf", 0.0971, 0.9377, 0.6778], ["Ta", 0.3737, 0.8917, 0.9196], ["O", 0.4482, 0.8117, 0.7353], ["O", 0.441, 0.3913, 0.8751], ["Ta", 0.6003, 0.9042, 0.7621], ["O", 0.3138, 0.1076, 0.5413], ["O", 0.2723, 0.3013, 0.7017], ["Ta", 0.8023, 0.5129, 0.8938], ["O", 0.455, 0.2702, 0.9574], ["O", 0.8792, 0.881, 0.4341], ["O", 0.5422, 0.0162, 0.7165], ["O", 0.9573, 0.3105, 0.6917], ["O", 0.2936, 0.9898, 0.9585], ["Hf", 0.2088, 0.2715, 0.5341], ["O", 0.8652, 0.703, 0.7566], ["Ta", 0.515, 0.5181, 0.8492], ["O", 0.4682, 0.2802, 0.6476], ["O", 0.0102, 0.5136, 0.7407], ["O", 0.6831, 0.1363, 0.6448], ["Ta", 0.3651, 0.9373, 0.7003]]}, "definitions": "The barrier for holes is the channel's valence edge less the insulator's, and that for electrons is the insulator's conduction edge less the channel's. By our own rule, the glass's valence edge passes over one filled level for every 20 anions, which in oxides usually puts it 0.2 to 0.7 eV under the highest, and with nitrogen can put it further. Its conduction edge passes over up to as many empty levels that are spread over fewer than ten atoms.", "run_times": ["r²SCAN and HSE06 on the channel's crystal in our DFT code (8 atoms): 26 s on 16 vCPUs (Intel Xeon).", "melt, quench and vibrations of the glass with PET-MAD, 6 runs (102 atoms): 1,448 to 2,273 s each on 4 vCPUs (AMD EPYC).", "r²SCAN relaxation of the glass in our DFT code, 6 runs (102 atoms): 154 to 651 s each on 16 vCPUs (AMD EPYC, Intel Xeon).", "levels of the glass in our DFT code, once with HSE06 and twice with dielectric-dependent PBE0, 6 runs (102 atoms): 283 to 591 s each on 16 vCPUs (AMD EPYC, Intel Xeon).", "melt and quench of the insulator on the channel with PET-MAD, 10 runs (206 atoms): 830 to 1,668 s each on 16 vCPUs (AMD EPYC, Intel Xeon).", "r²SCAN relaxation of the stack in our DFT code, 10 runs (206 atoms): 99 to 617 s each on 16 vCPUs (AMD EPYC, Intel Xeon)."]}